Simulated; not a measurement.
{"title": "Diffusion of Mg through hexagonal MoC, by Mo vacancies", "series": ["Guests in hexagonal MoC, on the Mo site", "Mg in conducting carbides, on a metal's site"], "method": "Plane-wave PAW DFT in our DFT code, in a neutral periodic cell of the ideal crystal, of fixed size, at 0 K, with no zero-point energy or spin–orbit coupling. The learned potential PET-OMat-S 1.0 proposed starting structures, and gives none of the values. r²SCAN relaxed them with quicker settings: a 2×2×2 k-mesh, a smearing of 0.2 eV, coarser grids, larger cores for a host's late metals, and plane waves that fade out around 390 eV. r²SCAN's energies are single points at those structures, on a 6×6×6 mesh (interpolated from a coarser one) with that cutoff at 450 eV and a search for lower electronic and magnetic states, and are extrapolated from a smearing of 0.1 eV to none. PBEsol, RPBE and optB86b-vdW gave single points on the coarse mesh, with spin only where r²SCAN has moments and with those structures stretched to each one's own lattice, and take r²SCAN's correction for the mesh.", "search": "The potential found 30 forms and tried 108 paths between them. r²SCAN then made 17 relaxations, screened the saddles that could matter by single points, and made 7 climbing-image elastic bands, from bent starts. No saddle's vibrations were calculated. The search allows one vacancy, within 5.1 Å of the guest, and at most one host atom on a wrong site, so it leaves out clusters of vacancies. This is diffusion through the perfect lattice, while in a real film grain boundaries are often much faster.", "definitions": "The migration barrier is the highest saddle of the lowest path found on which the guest can travel without end, over the defect's lowest form. The pair has to travel as a whole, so the vacancy must also get round the guest, or leave it and come back. A binding energy is positive where the two attract. The activation energies are the highest saddle over the lone guest on its site, with and without the cost of making the vacancy, and hold at low temperature while few guests are paired. But where a vacancy costs less than the binding energy, most guests on these sites are paired in equilibrium, so the one with equilibrium vacancies counts from the pair, and equals the migration barrier. Clusters aren't allowed for. A guest that prefers another sort of site has to pay that difference too. A removed host atom goes to a reservoir at either of two limits. Each is where the host meets that pure element (body-centred cubic Mo; diamond) or, if that comes first, where the other element's vacancies cost nothing. Each method has its own limits, which are named as in r²SCAN. These are outer bounds, which ignore antisites, the host's other compounds and any that the guest would form. A relaxation volume is by how much the defect would swell the crystal at a fixed shape (which the bulk modulus also assumes), and directions are on the conventional cell's three axes.", "known_errors": "Against measurements, the main method's activation energies with equilibrium vacancies, taken at a pure element's chemical potential or midway between the two and not at these records' narrower limits, were 51% off on average (2.25 eV, and at worst 101% too high, for Mo in MoSi₂) for 10 cases in TiC, ZrC, NbC, NiAl, MoSi₂, TiSi₂, CoSi₂ and TiN, and 9 were too high. That misses our mark for the values. The other functionals erred alike. The cell's size and the search's limits explain a part. The rest, which wasn't tested, is probably that real samples are off stoichiometry, and diffuse by clusters of defects or along boundaries. So diffusion in a real film may be many decades faster. The barrier wasn't checked apart from the other terms. In tests, a final mesh 1.6 times as dense moved 9 barriers by 0.01 eV on average (0.4% of their size, and 0.03 eV at most), and 21 vacancies' formation energies by 0.03 eV on average (1.4% of their size, and 0.13 eV at most). Cells of twice the size moved 14 barriers by 0.09 eV on average (3.0% of their size, and 0.39 eV at most), and 12 vacancies' formation energies by 0.07 eV on average (2.3% of their size, and 0.29 eV at most). VASP in our DFT code's place moved 7 barriers by 0.01 eV on average (0.3% of their size, and 0.02 eV at most), and 4 vacancies' formation energies by 0.01 eV on average (0.3% of their size, and 0.02 eV at most). The search can miss a lower path or form. Of 53 routes that a test searched again, twice as hard and with other potentials, 4 ended with a saddle or a resting form over 0.1 eV lower, and 2 with one that much higher, by up to 23% of the barrier. Binding energies are less sure in proportion. The denser mesh moved 7 of them by 0.03 eV on average (9% of their size, and 0.06 eV at most), and the larger cells moved 10 by 0.04 eV (10%, and 0.14 eV at most).", "host": {"name": "hexagonal MoC", "structure": "WC type", "space_group": "P-6m2 (187)", "r²SCAN lattice constants, Å": [2.912, 2.912, 2.817], "r²SCAN bulk modulus, GPa": 365, "supercell": "128 sites, at least 11.27 Å from their images", "formation energy, eV per atom": {"r²SCAN": -0.21, "PBEsol": -0.23, "RPBE": -0.18, "optB86b-vdW": -0.23}, "r²SCAN mean Bader charges, e": {"Mo": 1.34, "C": -1.34}, "r²SCAN chemical potentials, in eV from the pure elements'": {"Mo-rich": {"Mo": 0.0, "C": -0.43}, "C-rich": {"Mo": -0.43, "C": 0.0}}}, "values": {"migration barrier, eV": {"r²SCAN": 2.9, "PBEsol": 3.04, "RPBE": 2.92, "optB86b-vdW": 2.91}, "vacancy's formation energy, eV": {"against pure Mo": {"r²SCAN": 5.99, "PBEsol": 6.28, "RPBE": 5.59, "optB86b-vdW": 6.09}, "Mo-rich": {"r²SCAN": 5.99, "PBEsol": 6.28, "RPBE": 5.59, "optB86b-vdW": 6.09}, "C-rich": {"r²SCAN": 5.56, "PBEsol": 5.83, "RPBE": 5.22, "optB86b-vdW": 5.64}}, "activation energy with equilibrium vacancies, eV": {"Mo-rich": {"r²SCAN": 8.39, "PBEsol": 8.76, "RPBE": 7.94, "optB86b-vdW": 8.48}, "C-rich": {"r²SCAN": 7.96, "PBEsol": 8.31, "RPBE": 7.57, "optB86b-vdW": 8.03}}, "binding energy of the lowest pair, eV": {"r²SCAN": 0.51, "PBEsol": 0.56, "RPBE": 0.57, "optB86b-vdW": 0.52}, "activation energy at a fixed concentration of vacancies, eV": {"r²SCAN": 2.4, "PBEsol": 2.48, "RPBE": 2.35, "optB86b-vdW": 2.4}, "r²SCAN binding energy of a pair 5.04 Å apart, partly with the quicker settings, eV": 0.09, "the path's highest hop that moves the guest": {"in which": "the guest moves 2.73 Å", "its top over the lowest pair, eV": {"r²SCAN": 1.01, "PBEsol": 1.19, "RPBE": 1.13, "optB86b-vdW": 1.12}}, "directions": "That barrier is for travel within the (0 0 1) plane or any equivalent. A vacancy that goes further than 5.1 Å from the guest wasn't tried, and might open more directions at that barrier.", "migration barrier in all three dimensions (an upper bound), eV": {"r²SCAN": 3.28, "PBEsol": 3.47, "RPBE": 3.22, "optB86b-vdW": 3.34}, "agreement": "r²SCAN, PBEsol, RPBE and optB86b-vdW put the migration barrier from 2.90 to 3.04 eV, a spread of 5% of r²SCAN's value."}, "rates": {"about": "Each is log₁₀ of a rate in s⁻¹, as ν exp(−E/kT) with that functional's energy. ν is 4.2 THz, the frequency in a sine-shaped well of the limiting hop's r²SCAN height, length and mass. That leaves out the entropy and the number of equivalent hops, which can add two or more decades, and an error of 0.1 eV is 0.75 decades at 400 °C.", "one pair's passages over the highest saddle": {"100 °C": {"r²SCAN": -26.6, "PBEsol": -28.4, "RPBE": -26.8, "optB86b-vdW": -26.7}, "400 °C": {"r²SCAN": -9.1, "PBEsol": -10.1, "RPBE": -9.2, "optB86b-vdW": -9.2}, "800 °C": {"r²SCAN": -1.0, "PBEsol": -1.7, "RPBE": -1.1, "optB86b-vdW": -1.0}}}, "the lowest form, in r²SCAN": {"form": "The guest is on a site of Mo, 0.13 Å from its centre. Empty site: Mo (2.7 Å from the guest).", "guest's nearest atoms' distances, Å": {"C": [2.33, 2.33, 2.33, 2.38, 2.38, 2.38], "Mo": [2.92, 2.93, 2.93, 2.93, 2.93, 2.93, 2.93]}, "guest's Bader charge, e": 1.66, "guest's Bader volume, Å³": 5.0, "guest's moment, μB": 0.0, "relaxation volume, Å³": 1.7, "atoms around the guest (x y z from it, Å)": "C 0.00 1.97 -1.25; C 1.71 -0.98 -1.25; C -1.71 -0.98 -1.25; C 1.53 -0.88 1.60; C 0.00 1.76 1.60; C -1.53 -0.88 1.60; Mo 0.00 0.00 2.92; Mo 1.46 -2.53 0.13; Mo -1.46 -2.53 0.13; Mo 1.47 2.53 0.13; Mo 2.93 0.00 0.13; Mo -1.47 2.53 0.13; Mo -2.93 0.00 0.13"}, "the highest saddle, in r²SCAN": {"on a hop in which": "an atom of Mo moves 2.91 Å", "that atom's nearest atoms' distances, Å": {"C": [2.0, 2.01, 2.24, 2.26], "Mg": [2.51]}, "guest's nearest atoms' distances, Å": {"C": [2.14, 2.14, 2.27, 2.27, 2.44, 2.45], "Mo": [2.51, 2.69, 2.78]}, "guest's Bader charge, e": 1.64, "guest's Bader volume, Å³": 4.4, "guest's moment, μB": 0.0, "relaxation volume, Å³": 0.1, "atoms around the guest (x y z from it, Å)": "C 0.10 1.54 1.48; C 0.10 1.54 -1.48; C -1.35 -1.10 -1.45; C -1.36 -1.09 1.45; C 1.60 -1.13 1.46; C 1.60 -1.14 -1.46; Mo 0.51 -2.46 -0.02; Mo -1.39 2.31 0.00; Mo 1.56 2.30 0.00; Mo -2.77 -0.30 0.00; Mo 0.10 -0.26 2.78; Mo 0.10 -0.27 -2.78; Mo 2.97 -0.30 0.00; C -2.82 1.40 1.39; C -2.82 1.40 -1.40"}, "path": {"about": "Energies here are r²SCAN's with the quicker settings, over form A, which is the lowest with the final ones. These hops can be repeated without end, and each round advances the guest by 2.52 Å along [1 -1 0] on average.", "forms": {"A": {"energy, eV": 0.0, "form": "The guest is on a site of Mo, 0.13 Å from its centre. Empty site: Mo (2.7 Å from the guest)."}, "B": {"energy, eV": 0.02, "form": "The guest is on a site of Mo, 0.09 Å from its centre. Empty site: Mo (2.8 Å from the guest)."}}, "hops": [{"from": "B", "to": "B", "in which": "an atom of Mo moves 2.91 Å", "top, eV": 2.94}, {"from": "B", "to": "B", "in which": "an atom of Mo moves 2.8 Å", "top, eV": 2.47}, {"from": "B", "to": "B", "in which": "the guest moves 2.73 Å", "top, eV": 0.99}]}, "run_times": ["r²SCAN relaxation of the perfect supercell, in our DFT code (128 atoms): 54 s on 16 vCPUs (AMD EPYC).", "r²SCAN single points at the full cutoff, on the fine mesh with a search for lower electronic states, and on the coarse mesh, in our DFT code, 2 runs (127 to 128 atoms): 450 to 935 s each on 16 vCPUs (AMD EPYC, Intel Xeon).", "single points in PBEsol, RPBE, optB86b-vdW, in our DFT code, 2 runs (127 to 128 atoms): 96 to 112 s each on 8 vCPUs (AMD EPYC).", "relaxations of a reference crystal or molecule in each functional, in our DFT code, 8 runs (1 to 8 atoms): 5 to 15 s each on 8 vCPUs (AMD EPYC).", "a search for forms and paths with the learned potential PET-OMat-S 1.0, which only proposes structures (127 atoms): 1,784 s on 8 vCPUs (AMD EPYC).", "a stretch of the search for the lowest path, which is many r²SCAN relaxations and elastic bands, in our DFT code (127 atoms): 161 s on one H100.", "r²SCAN single points at the full cutoff, on the fine mesh with a search for lower electronic states, and on the coarse mesh, in our DFT code, 7 runs (127 to 128 atoms): 29 to 47 s each on one H100.", "single points in PBEsol, RPBE, optB86b-vdW, in our DFT code, 2 runs (127 to 128 atoms): 13 to 38 s each on one H100.", "a search for single sites' forms with the learned potential PET-OMat-S 1.0, which only proposes structures, 2 runs (127 to 128 atoms): 52 to 419 s each on 4 vCPUs (AMD EPYC, Intel Xeon).", "r²SCAN relaxations of one site, in our DFT code, 2 runs (127 to 128 atoms): 81 to 503 s each on 8 vCPUs (AMD EPYC, AMD EPYC 9755)."]}